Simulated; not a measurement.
{"formula": "ZrNi12", "space_group": "I4/mmm", "property": "relaxed structure and formation energy", "method": {"name": "r²SCAN", "program": "dft", "known_error": "On magnetic metals in our tests, it missed measured formation enthalpies by 0.08 eV per atom and volumes by 2% on average. Its competing phases and elements may have used any of our builds. Put on one zero, their energies agreed within 0.13 meV per atom in nine of ten, but about one magnetic run in fifty ended in another state."}, "notes": ["A learned potential took the relaxation's first steps, and DFT finished it. No distortion of lower symmetry was looked for, except any that an order of spins or orbitals brings, so the crystal may be unstable against one.", "The hull is built from a list of measured and predicted phases of these elements, in the same method. Most of those were relaxed by a learned potential and then loosely by DFT, which in a few left the potential's cell as it was.", "In our tests the cohesive energies of 22 transition metals missed by 0.4 eV per atom on average, and a compound carries its elements' errors in proportion.", "The states at the Fermi level are averaged over about 0.1 eV.", "A label such as Ni1 counts that element's sites, in the structure's order.", "The formation energy is relative to ω-Zr (lower in r²SCAN than its usual form) and ferromagnetic fcc Ni.", "Our list of phases has no other structure of this formula, so none was compared.", "r²SCAN can give a metal moments that are too large, or that the real one lacks, and can choose the wrong order."], "values": {"formation_energy_eV_per_atom": -0.077, "energy_above_hull_meV_per_atom": 62, "cohesive_energy_eV_per_atom": 4.81, "band_gap_eV": 0.0, "states_at_fermi_level_per_eV_per_atom": 1.22, "unenhanced_sommerfeld_coefficient_mJ_per_K2_per_mol_of_atoms": 2.88, "density_g_per_cm3": 8.87, "volume_Å3_per_atom": 11.45, "magnetic_order": "ferromagnetic", "kind_of_order_is_decided_in_this_method": true, "net_moment_μB_per_formula_unit": 6.02, "dimensions_of_bonding": 3, "is_polar": false, "nearest_neighbours_Å": {"Ni–Ni": 2.31, "Zr–Ni": 2.83}, "neighbours": {"Zr": "20 Ni (4 at 2.83, 8 at 2.90 and 8 at 3.06 Å)", "Ni1": "10 Ni (2 at 2.31, 4 at 2.33 and 4 at 2.46 Å) and 2 Zr at 3.06 Å [icosahedron]", "Ni2": "13 Ni at 2.37 to 2.86 Å and 1 Zr at 2.83 Å", "Ni3": "10 Ni (4 at 2.33, 2 at 2.46 and 4 at 2.56 Å) and 2 Zr at 2.90 Å [distorted icosahedron]"}, "lowest_mixture_of_other_formulas": [{"formula": "Ni", "share_of_atoms": 0.538}, {"formula": "ZrNi5", "space_group": "F-43m", "share_of_atoms": 0.462, "formation_energy_eV_per_atom": -0.302, "structure_is_from": "the Materials Project"}], "energy_above_that_mixture_meV_per_atom": 62}, "structure": {"cell": {"a": 8.02, "c": 4.63}, "sites": [["Zr", "2a", 0, 0, 0], ["Ni", "8f", 0.25, 0.25, 0.25], ["Ni", "8i", 0.3523, 0, 0], ["Ni", "8j", 0.283, 0.5, 0]], "relaxed_in": "r²SCAN", "before_relaxation": {"source": "a calculated one from the Alexandria database", "space_group": "I4/mmm", "cell": {"a": 8.113, "c": 4.673}, "sites": [["Zr", "2a", 0, 0, 0], ["Ni", "8f", 0.25, 0.25, 0.25], ["Ni", "8i", 0.3514, 0, 0], ["Ni", "8j", 0.2835, 0.5, 0]]}}, "notes_on_the_results": {"notes": ["The relaxed crystal is itself among the listed phases, one from Alexandria."]}, "run_times": {"relaxation_and_ground_state": ["The learned potential PET-OMat, first guess at the structure, which DFT may not use (13 atoms): 9 s on 4 vCPUs (AMD EPYC).", "r²SCAN single point, 6 runs (13 atoms): from 12 s (256 k-points, light settings) to 28 s (256 k-points, spin-polarised, light settings) on 4 vCPUs (AMD EPYC), summing to 2.1 min.", "r²SCAN single point, 5 runs (spin-polarised): from 17 s (26 atoms, 128 k-points, light settings) to 68 s (13 atoms, 256 k-points, light settings) on 16 vCPUs, summing to 2.6 min.", "r²SCAN relaxation (13 atoms, 256 k-points, spin-polarised, 5 steps): 13 s on 16 vCPUs (AMD EPYC).", "r²SCAN single point, 12 runs (spin-polarised): from 35 s (26 atoms, 128 k-points, light settings) to 6.7 min (13 atoms, 256 k-points, light settings) on 16 vCPUs, summing to 24 min.", "r²SCAN single point (13 atoms, 256 k-points, spin-polarised, light settings): 2.9 min on 32 vCPUs (AMD EPYC).", "r²SCAN single point, with its SCF unconverged (13 atoms, 256 k-points, spin-polarised, light settings): 14 min on 4 vCPUs (AMD EPYC).", "r²SCAN single point, with its SCF unconverged (13 atoms, 256 k-points, spin-polarised, light settings): 7.3 min on 16 vCPUs (AMD EPYC).", "r²SCAN relaxation, 2 runs (spin-polarised): 3.7 min (13 atoms, 256 k-points, 5 steps) and 8.4 min (26 atoms, 128 k-points, 6 steps) on 16 vCPUs.", "r²SCAN single point with band energies (13 atoms, 648 k-points, bands at 150 k-points, spin-polarised): 40 s on 16 vCPUs (AMD EPYC).", "Together these used 15 vCPU-hours."]}}